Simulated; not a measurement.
{"formula": "Ba5ZnAl5", "space_group": "P-6m2", "property": "plasma frequency and Fermi velocity", "method": {"name": "r²SCAN", "program": "The DFT code and BoltzTraP2 26.3.1", "known_error": "In our tests on 28 metals, its plasma frequencies missed the measured ones by 13% in the median and were mostly too high, most of all in the magnets Fe and FeSn, at 1.7 and 2.6 times the measured."}, "notes": ["BoltzTraP2 interpolated the bands from 965 irreducible k-points. The sums over the Fermi surface are at 300 K, without spin–orbit coupling, averaged over magnetic domains. The plasma frequency is Drude's, unscreened. All electrons are taken to have one mean free path λ, which isn't calculated. Correlations that make electrons heavier are left out.", "These are the figures of the magnetic order that is given, and can change much with that order.", "The remaining notes are on the crystal's structure and ground state.", "r²SCAN can give a metal moments that are too large, or that the real one lacks, and can choose the wrong order."], "caution": "The crystal's structure or ground state is in some doubt; see the notes after the results.", "values": {"plasma_frequency_eV": 1.36, "rms_fermi_velocity_1e5_m_per_s": 2.12, "resistivity_times_mean_free_path_1e-16_ohm_m2": 62.6, "lowest_plasma_frequency_eV": 1.0, "highest_plasma_frequency_eV": 1.51, "resistivity_times_mean_free_path_along_best_axis_1e-16_ohm_m2": 54.3, "resistivity_times_mean_free_path_along_worst_axis_1e-16_ohm_m2": 90.3}, "structure": {"cell": {"a": 6.044, "c": 11.343}, "sites": [["Ba", "1a", 0, 0, 0], ["Ba", "2h", "1/3", "2/3", 0.3288], ["Ba", "2i", "2/3", "1/3", 0.2129], ["Zn", "1c", "1/3", "2/3", 0], ["Al", "2g", 0, 0, 0.323], ["Al", "3k", 0.8239, 0.1761, 0.5]], "relaxed_in": "r²SCAN", "starting_structure": "a calculated one, made by putting other elements into a structure from the Materials Project or the Crystallography Open Database and relaxing it with the learned potential PET-OMat"}, "ground_state": {"method": "r²SCAN", "program": "dft", "energy_above_hull_meV_per_atom": 14, "magnetic_order": "antiferromagnetic"}, "notes_on_the_results": {"notes": ["The plasma frequency is 1.51 eV in the ab plane and 1.00 along c, with a root mean square of 1.36. On their own k-mesh, these sums have 0.52 states per eV and atom at the Fermi level.", "The resistivity times λ is 54.3 × 10⁻¹⁶ Ω m² in the ab plane and 90.3 along c, with a harmonic mean of 62.6.", "The remaining notes are on the crystal's structure and ground state.", "In its magnetic order, a distortion shifts atoms by up to 0.01 Å, which is averaged out in the structure that is given."]}, "run_times": {"this_property": ["r²SCAN single point with band energies, 10 runs (22 atoms, 135 k-points, spin-polarised): from 86 s (bands at 30 k-points) to 4.4 min (bands at 482 k-points) on 16 vCPUs (AMD EPYC), summing to 33 min.", "BoltzTraP2, band interpolation and Boltzmann transport, 5 runs (22 atoms): from 3 s (20 bands, 77 irreducible k-points) to 8 s (20 bands, 965 irreducible k-points) on 4 vCPUs (AMD EPYC), summing to 24 s.", "Together these used 8.7 vCPU-hours."]}}